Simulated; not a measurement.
{"formula": "Ba3ThS7", "space_group": "Imm2", "property": "band gap", "method": {"name": "HSE06, without phonons or spin–orbit coupling, but for the values that name the coupling", "program": "dft", "known_error": "In our tests on 150 semiconductors to which it gave 1 to 4 eV, HSE06 missed the measured gap by 0.3 eV on average, and was up to about 1 eV too narrow in ionic ones."}, "notes": ["HSE06's band edges were sought on its k-mesh, at points where the ground state's bands lie at or near their edges, and where its own levels pointed to a narrower gap. So a place that symmetry doesn't fix is usually taken from those bands, and is only rough.", "The change that spin–orbit coupling makes to the gap is from HSE06 made self-consistent with it.", "Coordinates of k are in the reciprocal axes of the conventional cell."], "structure": {"cell": {"a": 5.598, "b": 12.074, "c": 9.168}, "sites": [["Ba", "2a", 0, 0, 0], ["Ba", "4d", 0, 0.2598, 0.2963], ["Th", "2b", 0, 0.5, 0.9119], ["S", "2a", 0, 0, 0.3519], ["S", "4c", 0.3128, 0, 0.7057], ["S", "4d", 0, 0.2688, 0.9522], ["S", "4d", 0, 0.4131, 0.6132]], "relaxed_in": "r²SCAN+rVV10", "starting_structure": "a calculated one, made by putting other elements into a structure from the Materials Project or the Crystallography Open Database and relaxing it with the learned potential PET-OMat"}, "values": {"band_gap_eV": 2.89, "gap_type": "indirect, but nearly direct", "valence_top_at": "near k = (0.5, 0, 0)", "conduction_bottom_at": "zone-boundary point k = (0.5, 0.5, 0)", "least_direct_gap_eV": 2.91, "least_direct_gap_at": "near k = (0.5, 0, 0)", "band_gap_with_spin_orbit_eV": 2.88, "least_direct_gap_with_spin_orbit_eV": 2.91}, "ground_state": {"method": "r²SCAN+rVV10", "program": "dft", "energy_above_hull_meV_per_atom": 0, "band_gap_eV": 2.09, "band_gap_with_spin_orbit_eV": 2.09, "magnetic_order": "none"}, "notes_on_the_results": {"notes": ["At their nearest, the two edges' k-points lie 0.26 Å⁻¹ apart."]}, "run_times": {"this_property": ["HSE06 single point with band energies, 2 runs (11 atoms): 12 s (16 k-points, bands at 1 k-point) and 16 s (45 k-points, bands at 7 k-points) on 16 vCPUs.", "HSE06+SOC single point with band energies (11 atoms, 16 k-points, bands at 1 k-point): 52 s on 16 vCPUs (AMD EPYC).", "Together these used 21 vCPU-minutes."]}}